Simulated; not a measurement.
{"material": "amorphous Si₆₅Al₁₈B₁₇ oxynitride with 64% N", "family": "silicate glasses and oxynitrides", "design": {"base": "Si", "second": "B", "second_percent": 17, "third": "Al", "third_percent": 18, "fourth": null, "fourth_percent": 0, "nitrogen": 64}, "nominal_atomic_percent": {"Al": 7.55, "B": 7.14, "N": 37.14, "O": 20.89, "Si": 27.28}, "method": "One cell of this glass, which learned potentials quenched from the melt and DFT then relaxed. One cell's values scatter about the glass's. Springs kept the hot anions from pairing. So fast a quench leaves more disorder than a real glass has, and the composition may really crystallise or unmix. VASP then calculated the cells in r²SCAN+rVV10 at one k-point, without spin. A cell counts as relaxed if no force is over 0.15 eV/Å. A learned potential proposes how the ions follow a strain or a field, and directions in which it slides are pinned. That can leave one cell's modulus a fifth too high. The moduli are Voigt's averages, an upper bound. Neighbours are counted within 1.32 times the cation's usual distance to its three nearest anions, and their means are over the cations. The mean bond length averages each kind of bond's median. The formation energy is from the elements' crystals and molecules, whose runs had their own cutoff and k-meshes, with no correction. The electrons' responses are plain r²SCAN's. The spectrum is of independent electrons on a finer mesh, with the empty bands raised by HSE06's shift. Tauc's line is fitted where α is 30,000 to 200,000 per cm, and no gap is given where it ends well below the cells' lowest transitions. The index is at 633 nm, from ε∞ in a finite field, with that spectrum's dispersion.", "check_against_measurements": {"summary": "Against measurements on dense films and bulk glasses of oxides and oxynitrides, this method's mean error, and its root-mean-square error in a change, were: density 1% low and 5% (45 cases); Young's modulus 18% low and 21% (29 cases); index 1% high and 3% (34 cases); dielectric constant κ 3% low and 37% (76 cases); Tauc gap 13% low and 23% (31 cases, and 1 with no value). Over amorphous materials of all sorts, they were 1% high and 2% for 50 bond lengths, and 1% high and 13% for 53 coordination numbers. No formation energy or thermal conductivity was compared.", "properties": {"density": {"bar": "met", "least_change_taken_as_resolved": "12%"}, "Young's modulus": {"bar": "missed, with an error in a change of 21% (23% among films), against a bar of 11% and 64% for predicting no change", "least_change_taken_as_resolved": "26%"}, "refractive index": {"bar": "missed, with an error in a change of 4.1% among films, against a bar of 3.5% and 19% for predicting no change", "least_change_taken_as_resolved": "7%"}, "dielectric constant κ": {"bar": "missed, with an error in a change of 37% (45% among films), against a bar of 15% and 90% for predicting no change", "least_change_taken_as_resolved": "57%"}, "Tauc gap": {"bar": "missed, with an error in a change of 23%, against a bar of 9% and 39% for predicting no change", "least_change_taken_as_resolved": "26%"}, "mean bond length": {"bar": "missed, with an error in a change of 2.7% among films, against a bar of 2% and 22% for predicting no change", "least_change_taken_as_resolved": "4%"}, "mean coordination number": {"bar": "missed, with an error in a change of 13% (15% among films), against a bar of 10% and 69% for predicting no change", "least_change_taken_as_resolved": "17%"}}}, "caution": "Some of these results are doubtful; see the notes after them.", "atoms_in_the_cell": {"Al": 7, "B": 7, "N": 36, "O": 21, "Si": 27}, "density_g_per_cm3": 2.913, "youngs_modulus_gpa": 199.225, "mean_coordination": 3.902, "mean_bond_length_angstrom": 1.704, "formation_energy_ev_per_atom": -1.712, "static_dielectric_constant": 7.418, "refractive_index": 1.876, "tauc_gap_ev": 5.233, "bulk_modulus_gpa": 128.309, "shear_modulus_gpa": 80.254, "electronic_dielectric_constant": 3.438, "hse06_gap_between_levels_at_gamma_ev": 4.853, "failures": [], "structure_from_the_learned_potential": {"cubic_cell_side_angstrom": 10.215, "positions_angstrom": {"Al": [[3.911, 3.589, 1.738], [8.158, 2.701, 9.436], [2.822, 1.874, 10.071], [5.661, 0.645, 6.538], [3.528, 8.116, 5.375], [9.023, 2.995, 6.387], [5.604, 3.583, 9.647]], "B": [[8.483, 8.823, 3.136], [7.768, 9.456, 0.526], [6.443, 2.869, 2.058], [9.663, 2.12, 1.34], [9.944, 5.985, 6.913], [7.43, 1.894, 4.25], [8.96, 5.268, 0.719]], "N": [[8.622, 6.337, 7.455], [6.227, 0.974, 4.367], [0.232, 3.178, 2.025], [1.301, 6.858, 3.416], [6.449, 6.877, 5.936], [2.057, 9.236, 5.461], [5.958, 4.032, 1.264], [1.807, 1.194, 8.7], [0.415, 7.147, 6.207], [5.624, 1.6, 1.799], [8.465, 9.249, 1.777], [4.925, 4.659, 5.737], [0.267, 0.918, 1.359], [5.097, 7.87, 8.426], [10.151, 4.575, 6.784], [10.145, 9.882, 7.24], [4.011, 6.705, 3.907], [3.428, 6.758, 6.582], [6.397, 5.537, 3.507], [8.99, 1.79, 8.008], [8.89, 5.908, 4.493], [3.962, 0.43, 9.935], [8.775, 9.713, 9.704], [2.22, 4.68, 5.038], [5.152, 9.036, 5.636], [5.504, 6.894, 1.191], [7.085, 9.662, 7.282], [7.335, 3.0, 3.252], [6.392, 4.534, 8.254], [3.83, 3.475, 9.935], [2.537, 4.809, 2.106], [2.668, 4.125, 7.445], [7.568, 4.285, 5.766], [8.562, 4.539, 9.746], [6.356, 9.416, 0.24], [2.364, 8.675, 8.126]], "O": [[4.089, 0.532, 7.273], [6.382, 1.948, 9.552], [8.441, 1.875, 5.124], [8.443, 2.152, 0.83], [8.053, 5.707, 1.652], [0.749, 2.299, 6.366], [5.054, 8.964, 2.938], [3.087, 6.106, 9.21], [9.67, 8.472, 3.748], [2.685, 2.084, 1.641], [3.728, 0.691, 4.074], [6.012, 2.324, 6.791], [1.307, 1.444, 3.953], [7.406, 8.734, 3.969], [4.386, 3.141, 3.412], [0.017, 5.664, 1.05], [3.067, 7.668, 1.554], [1.403, 4.036, 9.91], [1.99, 9.51, 2.843], [7.272, 6.933, 9.557], [0.693, 8.403, 0.942]], "Si": [[5.535, 0.721, 0.261], [3.129, 0.041, 8.451], [7.915, 6.036, 5.95], [5.954, 7.816, 9.942], [1.108, 8.683, 6.805], [1.375, 3.867, 6.334], [2.753, 4.506, 9.1], [2.451, 5.597, 3.606], [10.18, 7.072, 4.478], [0.485, 1.255, 7.685], [3.456, 7.337, 8.176], [5.417, 5.999, 4.787], [7.706, 5.585, 8.722], [2.214, 0.112, 4.219], [6.118, 3.891, 6.669], [1.638, 8.072, 2.21], [1.08, 4.467, 1.264], [9.875, 9.637, 0.838], [3.395, 5.107, 6.256], [4.445, 7.572, 2.361], [6.07, 8.284, 6.942], [8.574, 10.135, 8.006], [4.873, 1.618, 3.404], [7.739, 4.573, 4.002], [5.995, 9.449, 4.195], [6.437, 5.597, 1.805], [1.257, 1.844, 2.394]]}}, "structure_relaxed_by_dft": {"cubic_cell_side_angstrom": 10.203, "positions_angstrom": {"Al": [[3.922, 3.582, 1.733], [8.151, 2.7, 9.431], [2.816, 1.874, 10.058], [5.621, 0.634, 6.532], [3.526, 8.099, 5.363], [9.011, 2.992, 6.377], [5.598, 3.573, 9.627]], "B": [[8.474, 8.819, 3.145], [7.747, 9.443, 0.533], [6.46, 2.864, 2.038], [9.632, 2.139, 1.363], [9.945, 5.964, 6.905], [7.444, 1.892, 4.233], [8.962, 5.276, 0.714]], "N": [[8.624, 6.325, 7.451], [6.232, 0.977, 4.358], [0.236, 3.191, 2.046], [1.305, 6.852, 3.402], [6.442, 6.865, 5.934], [2.056, 9.223, 5.458], [5.955, 4.025, 1.25], [1.785, 1.188, 8.712], [0.411, 7.136, 6.194], [5.618, 1.6, 1.793], [8.453, 9.244, 1.784], [4.914, 4.65, 5.728], [0.249, 0.931, 1.369], [5.08, 7.857, 8.419], [10.144, 4.551, 6.764], [10.122, 9.869, 7.229], [4.01, 6.704, 3.902], [3.416, 6.749, 6.576], [6.389, 5.519, 3.498], [8.974, 1.791, 7.999], [8.887, 5.896, 4.486], [3.955, 0.43, 9.915], [8.757, 9.705, 9.696], [2.221, 4.67, 5.028], [5.142, 9.029, 5.635], [5.493, 6.88, 1.191], [7.066, 9.659, 7.273], [7.342, 2.995, 3.239], [6.391, 4.515, 8.237], [3.826, 3.47, 9.925], [2.552, 4.808, 2.099], [2.666, 4.114, 7.441], [7.554, 4.279, 5.755], [8.558, 4.533, 9.743], [6.342, 9.399, 0.235], [2.347, 8.662, 8.122]], "O": [[4.042, 0.541, 7.25], [6.379, 1.941, 9.536], [8.466, 1.878, 5.102], [8.41, 2.174, 0.85], [8.052, 5.704, 1.655], [0.77, 2.278, 6.363], [5.06, 8.958, 2.935], [3.064, 6.096, 9.198], [9.671, 8.474, 3.746], [2.691, 2.08, 1.638], [3.734, 0.679, 4.071], [5.986, 2.308, 6.777], [1.314, 1.455, 3.953], [7.405, 8.731, 3.987], [4.388, 3.136, 3.408], [0.033, 5.677, 1.045], [3.072, 7.681, 1.545], [1.395, 4.02, 9.907], [1.981, 9.508, 2.839], [7.257, 6.915, 9.539], [0.692, 8.403, 0.925]], "Si": [[5.526, 0.718, 0.259], [3.105, 0.037, 8.447], [7.909, 6.028, 5.949], [5.94, 7.799, 9.928], [1.1, 8.669, 6.797], [1.385, 3.845, 6.323], [2.743, 4.493, 9.096], [2.456, 5.592, 3.599], [10.173, 7.066, 4.466], [0.478, 1.25, 7.679], [3.439, 7.329, 8.168], [5.417, 5.987, 4.781], [7.704, 5.567, 8.71], [2.21, 0.116, 4.22], [6.105, 3.875, 6.652], [1.634, 8.07, 2.195], [1.085, 4.473, 1.273], [9.855, 9.636, 0.838], [3.392, 5.099, 6.254], [4.446, 7.568, 2.359], [6.062, 8.271, 6.937], [8.556, 10.126, 7.999], [4.874, 1.612, 3.399], [7.743, 4.563, 3.986], [5.992, 9.446, 4.199], [6.434, 5.587, 1.799], [1.257, 1.845, 2.389]]}}, "notes_on_the_results": {"known_limit": "Over the 6 cells of amorphous Si₆₅Al₁₈B₁₇ oxynitride with 64% N, 3 of the 43 B atoms have only two neighbours. The learned potential's fast quench often leaves such atoms, so boron's coordination here, and the properties that depend on it, needn't be a real glass's."}, "run_times": ["melt and quench on the learned potential PET-MAD-S 1.6 (with VASP's single points, to correct its pressure), 6 runs (98 to 100 atoms): 3,863 to 6,950 s each on 4 vCPUs (AMD EPYC, Intel Xeon).", "r²SCAN+rVV10 relaxation in VASP, 6 runs (98 to 100 atoms): 187 to 362 s each on 16 vCPUs (AMD EPYC).", "r²SCAN response to a field in VASP, 4 runs (98 to 100 atoms): 399 to 912 s each on 16 vCPUs (AMD EPYC, Intel Xeon).", "r²SCAN+rVV10 force constants in VASP, 4 runs (98 to 100 atoms): 431 to 586 s each on 16 vCPUs (AMD EPYC, Intel Xeon).", "r²SCAN+rVV10 elastic constants in VASP, 6 runs (98 to 100 atoms): 522 to 1,029 s each on 16 vCPUs (AMD EPYC, Intel Xeon).", "HSE06 levels in VASP, 4 runs (98 to 100 atoms): 72 to 126 s each on 16 vCPUs (AMD EPYC, Intel Xeon).", "r²SCAN optical spectrum in VASP, 4 runs (98 to 100 atoms): 351 to 690 s each on 16 vCPUs (AMD EPYC)."]}